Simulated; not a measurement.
{"formula": "Mg6IrBi2", "space_group": "P-62m", "property": "electric field gradients and quadrupole couplings", "method": {"name": "r²SCAN", "program": "dft", "known_error": "These runs use's own PAW data, which differ from the ground state's."}, "notes": ["Spin–orbit coupling is left out, which can move the gradients at and beside Ir and Bi. In our tests it moved some heavy elements' by next to nothing, and Bi's in Bi₂Se₃ by over half."], "caution": "Some of these results are doubtful; see the notes after them.", "structure": {"cell": {"a": 7.568, "c": 4.146}, "sites": [["Mg", "3f", 0.3566, 0, 0], ["Mg", "3g", 0.7712, 0, 0.5], ["Ir", "1a", 0, 0, 0], ["Bi", "2d", "1/3", "2/3", 0.5]], "relaxed_in": "r²SCAN", "starting_structure": "a calculated one from the Alexandria database"}, "values": {"sites": {"Mg1": {"Vzz_1e21_V_per_m2": -1.17, "asymmetry": 0.03, "isotope": "25Mg", "quadrupole_coupling_size_MHz": 5.62, "highest_NQR_line_MHz": 1.69}, "Mg2": {"Vzz_1e21_V_per_m2": 1.04, "asymmetry": 0.46, "isotope": "25Mg", "quadrupole_coupling_size_MHz": 4.98, "highest_NQR_line_MHz": 1.44}, "Ir": {"Vzz_1e21_V_per_m2": 9.83, "asymmetry": 0.0, "isotope": "191Ir", "quadrupole_coupling_size_MHz": 194, "highest_NQR_line_MHz": 97.0}, "Bi": {"Vzz_1e21_V_per_m2": 6.41, "asymmetry": 0.0, "Vzz_axis": "along c", "isotope": "209Bi", "quadrupole_coupling_size_MHz": 65.4, "highest_NQR_line_MHz": 10.9}}}, "ground_state": {"method": "r²SCAN", "program": "dft", "energy_above_hull_meV_per_atom": 44, "magnetic_order": "none"}, "notes_on_the_results": {"notes": ["The gradients are for atoms at rest. Vzz is the tensor's principal value of largest size. A coupling is the size of eQVzz/h, for the isotope's tabulated quadrupole moment Q (Stone, IAEA, INDC(NDS)-0833, 2021, and for Bi arXiv:2503.19488). A site's number counts its element's sites in the structure's order.", "By Löwdin's projections in the DFT code, Bi's p orbital along the axis of Vzz holds 1.54 electrons, and the two across it 1.58 each on average. These counts move charge from anions to cations, so they compare only between sites with like neighbours, and to about 0.03 electron. In our tests an imbalance of under 0.2 electron followed the gradient poorly.", "The gradient at Ir is less sure than the known error says.", "At Mg1, Mg2 and Ir, a coarser mesh of k-points may change the gradient by up to a quarter, or by 0.04 × 10²¹ V/m² where it is small."]}, "run_times": {"this_property": ["r²SCAN single point with electric field gradients (9 atoms, 2,420 k-points): 3.4 min on 4 vCPUs (Intel Xeon).", "r²SCAN single point with electric field gradients on a coarser k-mesh as a check (9 atoms, 1,215 k-points): 50 s on 4 vCPUs (Intel Xeon).", "r²SCAN single point (9 atoms, 588 k-points): 32 s on 4 vCPUs (AMD EPYC).", "Together these used 19 vCPU-minutes."]}}